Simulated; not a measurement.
{"formula": "KV2SbO8", "space_group": "Pnma", "property": "Mössbauer parameters", "of": {"nucleus": "121Sb"}, "method": {"name": "r²SCAN", "program": "dft", "known_error": "In our tests its isomer shifts missed 16 measured ones by 0.5 mm/s on average, and its quadrupole couplings missed 83 measured ones of various elements, three of them Sb's, by 10% in the median."}, "notes": ["The parameters are for atoms at rest. Velocities are for the γ ray of 37.13 keV. The coupling is eQVzz, for the ground level's tabulated quadrupole moment Q of −543 mb (Stone, IAEA, INDC(NDS)-0833, 2021).", "The isomer shift is against InSb, from the density at the nucleus by a straight line that is fitted to the measured shifts of 16 sites. In our tests that line put InSb itself at +0.47 mm/s, and not at zero. How well it ranks similar crystals hasn't been tested.", "Spin–orbit coupling is left out, which can move the gradients at and beside Sb. In our tests it moved some heavy elements' by next to nothing, and Bi's in Bi₂Se₃ by over half.", "The remaining notes are on the crystal's structure and ground state.", "In a chromate or an alkali metal's vanadate, the gap in r²SCAN can be too wide, as four were by 15 to 23% in our tests."], "structure": {"cell": {"a": 14.799, "b": 5.548, "c": 8.6}, "sites": [["K", "4c", 0.118, 0.25, 0.0554], ["V", "4c", 0.2155, 0.25, 0.4845], ["V", "4c", 0.4753, 0.25, 0.791], ["Sb", "4c", 0.3792, 0.25, 0.1793], ["O", "4c", 0.1329, 0.25, 0.3653], ["O", "4c", 0.3175, 0.25, 0.3816], ["O", "4c", 0.3863, 0.25, 0.6849], ["O", "4c", 0.45, 0.25, 0.9861], ["O", "8d", 0.04, 0.5023, 0.7672], ["O", "8d", 0.2072, 0.5087, 0.6011]], "relaxed_in": "r²SCAN", "starting_structure": "a measured one from the Crystallography Open Database"}, "values": {"sites": {"Sb": {"isomer_shift_mm_per_s": 9.0, "quadrupole_coupling_mm_per_s": -0.39, "Vzz_1e21_V_per_m2": 0.89, "asymmetry": 0.08, "Vzz_axis": "towards a neighbouring O"}}}, "ground_state": {"method": "r²SCAN", "program": "dft", "energy_above_hull_meV_per_atom": 0, "magnetic_order": "none"}, "notes_on_the_results": {"notes": ["By Löwdin's projections, Sb's valence shell holds 0.94 s and 1.71 p electrons, of which the p orbital along the axis of Vzz holds 0.57 electrons, and the two across it 0.57 each on average. These counts move charge from anions to cations, so they compare only between sites with like neighbours, and to about 0.03 electron. In our tests an imbalance of under 0.2 electron followed the gradient poorly. In a few test crystals an s electron was worth about −19 mm/s of shift, and a p electron +1."]}, "run_times": {"this_property": ["r²SCAN single point with electric field gradients (48 atoms, 60 k-points): 30 s on 16 vCPUs (AMD EPYC).", "r²SCAN single point (48 atoms, 60 k-points): 46 s on 16 vCPUs (Intel Xeon).", "Together these used 20 vCPU-minutes."]}}